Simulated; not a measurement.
{"formula": "Ta3Al2C", "space_group": "P4_132", "property": "vacancy", "of": {"defect": "Ta vacancy", "charge": 0}, "method": {"name": "r²SCAN supercell, relaxed in a fixed cell", "program": "dft", "known_error": "In 25 pure metals the vacancy's energy was 0.3 eV from the measured one on average and up to 1.1 eV off; no alloy or metallic compound was checked, and of magnetic compounds only two oxides, whose O vacancies were 0.3 and 0.9 eV too high."}, "notes": ["It is in a supercell of 48 atoms that repeats every 10.0 Å.", "In the compound the chemical potential of Ta is at most its element's, and wherever it is lower, the vacancy costs less by as much.", "The values leave out spin–orbit coupling."], "structure": {"cell": {"a": 7.059}, "sites": [["Ta", "12d", 0.125, 0.2049, 0.4549], ["Al", "8c", 0.0704, 0.0704, 0.0704], ["C", "4a", 0.375, 0.375, 0.375]], "relaxed_in": "r²SCAN", "starting_structure": "a calculated one from the Materials Project"}, "values": {"formation_energy_with_its_atom_put_in_its_element_eV": 3.8, "the_same_with_no_atom_moved_eV": 4.03, "element_as": "bcc Ta (space group Im-3m)", "change_of_net_moment_muB": 0.0}, "ground_state": {"method": "r²SCAN", "program": "dft", "energy_above_hull_meV_per_atom": 0, "magnetic_order": "none"}, "notes_on_the_results": {"notes": ["Relaxing moves the nearest atoms: 2 C by under 0.01 Å on average.", "A learned potential (PET-OMat) gave DFT its first guess, and found no other low minimum by pushing the atoms around this vacancy."]}, "run_times": {"this_property": ["The learned potential PET-OMat, relaxations of a supercell with a vacancy (47 atoms, 1 defect position): 22 s on 16 vCPUs (AMD EPYC).", "r²SCAN relaxation in a fixed cell, 2 runs (3×3×3 k-mesh): 23 s (48 atoms, 4 steps) and 31 s (47 atoms, 5 steps) on 16 vCPUs (AMD EPYC).", "r²SCAN single point, 5 runs: from 13 s (24 atoms, 432 k-points) to 93 s (47 atoms, 6×6×6 k-mesh) on 16 vCPUs (AMD EPYC), summing to 3.1 min.", "r²SCAN single point (24 atoms, 54 k-points): 13 s on 4 vCPUs (AMD EPYC).", "Together these used 71 vCPU-minutes.", "Its runs, timed or not, include those on the perfect crystal, but not any shared ones behind its element's energy."]}}